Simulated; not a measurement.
{"step": "Ir(MeCp)(cod)* → Ir(cyclo[C(CH2)CHCHCHCH])(cod)* + H*", "covered_by": "CO*, 9 in the cell, or 5.6 a nm²", "abbreviations": {"MeCp": "methylcyclopentadienyl, C6H7", "cod": "1,5-cyclooctadiene, C8H12"}, "face": "Ir(111)", "about": "Part of a network of reactions for the thermal atomic layer deposition of Ir on itself. The slab was cut from the crystal at rev-vdW-DF2's lattice (a = 3.859 Å), and is 11.1 Å thick, with its lowest 67% of atoms held. In rev-vdW-DF2's tests of this slab with Cl, CO and an adatom, a finer k-mesh than the energies' moved an energy of adsorption by up to 0.02 eV (1.0%), a wider cell (where the site was the same) by 0.05 eV (2.3%), and more held layers by 0.06 eV (2.9%), where the percentages are of those energies' mean size.", "method": "Plane-wave PAW DFT in our DFT code. rev-vdW-DF2 made the structures and vibrations, from starts that learned potentials proposed, and r²SCAN+rVV10, optB88-vdW and RPBE are single points on those structures. optB88-vdW is close kin to rev-vdW-DF2, so their agreement shows little. RPBE has no dispersion, so it binds large fragments too weakly, to the slab and to each other. A star marks what is adsorbed. Energies are electronic, with no zero-point energy unless they say so. PET-MAD ran with D3 dispersion. The slab is Ir150, with its lowest 100 atoms held, in a cell of 1.61 nm² by 32.5 Å, with a dipole correction. Its k-mesh is 2×2 shifted for structures and 3×3 shifted for energies, which are extrapolated from a Gaussian smearing of 0.2 eV. Each energy had a search for lower electronic states. rev-vdW-DF2's also tested for a magnet, and the other methods have spin only where it found one. In a bond or a structure the slab's atoms are marked (s) and the layer's (l), and z is from the slab's highest atom under the layer alone. Atoms count as bonded within 1.22 times the sum of their covalent radii plus 0.1 Å, and hollows of different stacking aren't told apart. Wavenumbers are with the slab held still, so by the reduced mass the stretch of a bond to one of its atoms is too low, by up to about half where that atom is much the lighter. The layer is held still too, so the stretch of a heavy atom's bond to one of its light atoms can be several times too low. The layer's copies are spectators, and whatever the equation names is added to them. Every structure has that same count, which stay whole on the slab but are arranged anew, and its energy is taken against the layer alone, as its own search arranged it, which needn't be the lowest way. What is added can squeeze the spectators into the rest of a small cell, which can cost more than on a wide face at this coverage. Only a metal atom that is added, bare or in a complex, may bond to spectators, and not if one of its ligands is their like. Any other bond to one counts as another species, and so as another step. Whether such a layer would form, or last at a process's temperature, isn't tested here. Each reactant and product is at its lowest found, in a cell of its own with the whole layer. But Ir(MeCp)(cod)* was sought by landing the free molecule, so a lower form may lie behind a barrier. A path may pass through such a form, and the values still count from the given one.", "the_layer_alone_in_rev-vdW-DF2": {"copies_by_their_bonds": {"C to 1 Ir": 9}}, "search": "The learned potential PET-MAD began 18 scans and 40 guesses with the bonds half made, tried tops in 112 further arrangements of the spectators, and refined the lowest. DFT tried 3 of its lowest paths, and a lower one may exist. Moves between sites, of the spectators too, are taken to be faster than the step.", "known_errors": ["Against 15 barriers of small molecules on Ru, Rh, Ir and NiAl, derived from measurements (three are those of functionals that match molecular beams, one of them RPBE), the mean absolute error was 0.41 eV (46% of the mean size) in rev-vdW-DF2, 0.50 (55%) in r²SCAN+rVV10, 0.35 (39%) in optB88-vdW and 0.16 (18%) in RPBE. On average rev-vdW-DF2 put the 7 from the gas 0.56 eV (77%) too low, the 5 splittings on the surface 0.29 eV (31%) too low and the 3 recombinations 0.28 eV (22%) too high. In rev-vdW-DF2, 29 differences between them of over 0.2 eV (0.87 on average) were 58% off, and 86% had the right sign. So rev-vdW-DF2 missed our pass mark (0.2 eV and 25%, with differences under 50% off and 85% right in sign). RPBE met it. Trends between faces are barely tested. No measured case had a halogen, a precursor or a large ligand, or was on Mo or a silicide.", "In all 26 whole reactions that were checked against tabulated enthalpies (of metal halides, carbonyls and RuO₄), all four methods put the way from the gaseous precursor to the film too far uphill, by a mean 1.6 to 1.9 eV a molecule (47% to 57% of the mean size). Their spread doesn't show this error, and how it's shared among the steps is unknown.", "That check is of clean faces. Among spectators only two values were checked, water's binding among O on Ru and CO's barrier to burning among O on Rh (with 0.44 of a layer, against the measured 0.5), and the mean absolute error was 0.18 eV (20% of the mean size) in rev-vdW-DF2, 0.33 (37%) in r²SCAN+rVV10, 0.18 (21%) in optB88-vdW and 0.27 (30%) in RPBE. These are too few for a pass.", "A lower arrangement may exist. A fragment that is no step's reactant has seldom had such a start.", "Of 161 random states and tops on covered faces, a search twice as long from another seed found one lower by over 0.1 eV for 29 (18%), by 1.12 eV at most, and only a higher one for 25. It found one for 1 of the 2 that had none.", "In 14 random cases with no spin in the narrower cells, VASP's r²SCAN+rVV10 gave the saddles' heights over their two ends within 0.008 eV of this program's on average (1.0% of their mean size), and 0.04 eV at worst."], "outcome": "The top is a saddle that was converged on DFT's forces, with a negative curvature along its mode. DFT relaxations from its two sides gave the structures before and after it. Those could stop at 0.05 eV/Å, so either may be a shelf and no true minimum.", "top_above_the_reactants_eV": {"covered": {"rev-vdW-DF2": 0.72, "r²SCAN+rVV10": 0.64, "optB88-vdW": 0.88, "RPBE": 1.01, "range": "0.37 eV, 46% of their mean size (0.24 eV without RPBE)"}, "clean": {"rev-vdW-DF2": 0.61, "r²SCAN+rVV10": 0.57, "optB88-vdW": 0.7, "RPBE": 0.61}}, "top_above_the_free_molecule_eV": {"covered": {"rev-vdW-DF2": -0.39, "r²SCAN+rVV10": -0.79, "optB88-vdW": -0.47, "RPBE": 1.93, "range": "2.72 eV, 304% of their mean size (0.40 eV without RPBE)", "signs": "differ, but only by RPBE's"}, "clean": {"rev-vdW-DF2": -0.69, "r²SCAN+rVV10": -1.07, "optB88-vdW": -0.67, "RPBE": 1.05}}, "rise_of_the_top_from_the_clean_face_eV": {"rev-vdW-DF2": 0.29, "r²SCAN+rVV10": 0.28, "optB88-vdW": 0.2, "RPBE": 0.87, "range": "0.67 eV, 163% of their mean size (0.09 eV without RPBE)", "signs": "agree"}, "rates": {"about": "By transition-state theory, at kT/h over the highest in free energy of the top and the two sides, with no tunnelling, diffusion or count of equivalent paths. Where two fragments meet, a constant is per site, and is to be multiplied by both coverages. The adsorbate's atoms vibrate harmonically on a rigid slab, with imaginary modes and those under 50 cm⁻¹ raised to that, which understates the entropy of what is loosely bound. They leave out the layer's own vibrations and the entropy of its arrangements. The products apart have no energy here, so no rise to them is counted.", "°C": [200, 300, 400], "forward": {"rev-vdW-DF2_zero_point_change_to_the_top_eV": -0.15, "rev-vdW-DF2_prefactor_over_the_top_at_300_°C_per_s": "5.7e+12", "log10_rate_constant_per_s": {"rev-vdW-DF2": [6.6, 7.7, 8.5], "r²SCAN+rVV10": [7.4, 8.4, 9.1], "optB88-vdW": [4.9, 6.3, 7.3], "RPBE": [3.5, 5.1, 6.3], "range": [3.9, 3.3, 2.8], "range_without_RPBE": [2.5, 2.1, 1.8]}}, "from_the_gas": {"about": "Of an ideal gas that is trapped at every collision, and then either leaves or takes this step, on 15 sites a nm². It assumes a free way to where the path begins, which may be a ready hole in the layer, so the real chance may be orders of magnitude lower.", "collisions_per_site_and_s_at_10_Pa": [4100.0, 3800.0, 3500.0], "log10_chance_per_collision_if_the_way_in_is_free": {"rev-vdW-DF2": [-1.0, -1.7, -2.2], "r²SCAN+rVV10": [0.0, 0.0, -0.1], "optB88-vdW": [-0.4, -1.1, -1.6], "RPBE": [-25.6, -22.1, -19.6], "range": [25.6, 22.1, 19.5], "range_without_RPBE": [1.0, 1.7, 2.1]}}}, "in_rev-vdW-DF2": {"apart": {"Ir(MeCp)(cod)*": "C to 1 Ir", "H*": "H to 1 Ir"}, "along_the_path": {"before": {"eV_against_the_top_on_the_structures_mesh": -0.51, "parting_C2–H3_Å": 1.11, "bonded": "C to 1 Ir"}, "top": {"eV_against_the_top_on_the_structures_mesh": 0.0, "parting_C2–H3_Å": 1.47, "bonded": "C to 1 Ir (×2); H to 1 Ir"}, "after": {"eV_against_the_top_on_the_structures_mesh": -0.53, "parting_C2–H3_Å": 2.41, "bonded": "C to 1 Ir (×2); H to 3 Ir"}}, "at_the_top": {"bonds_to_the_slab_Å": {"C2–Ir(s)": [2.33], "H3–Ir(s)": [1.68], "C13–Ir(s)": [2.25]}, "own_bonds_Å": {"Ir1–C6": 2.23, "C2–C6": 1.47, "Ir1–C7": 2.28, "C6–C7": 1.43, "Ir1–C9": 2.28, "C7–C9": 1.43, "Ir1–C11": 2.24, "C9–C11": 1.42, "Ir1–C13": 2.4, "C6–C13": 1.49, "C11–C13": 1.47, "Ir1–C15": 2.15, "Ir1–C17": 2.14, "C15–C17": 1.43, "C17–C19": 1.52, "C19–C22": 1.54, "Ir1–C25": 2.13, "C22–C25": 1.52, "Ir1–C27": 2.14, "C25–C27": 1.43, "C27–C29": 1.52, "C15–C32": 1.51, "C29–C32": 1.54}, "bader_charge_e": 0.48, "bader_charges_e": {"Ir1": 0.53, "C2": -0.1, "C6": -0.09, "C7": -0.08, "C9": -0.06, "C11": -0.11, "C13": -0.14, "C15": -0.07, "C17": -0.09, "C19": 0.05, "C22": 0.05, "C25": -0.09, "C27": -0.08, "C29": 0.05, "C32": 0.06}, "work_function_eV": {"the_layer_alone": 6.1, "with_it": 4.59}, "wavenumbers_cm-1": "848i 30 30 41 61 64 77 114 124 167 173 182 249 251 285 302 312 325 351 385 394 399 472 480 486 514 546 581 604 668 679 689 742 774 784 800 814 820 823 839 860 869 884 887 895 918 961 968 981 988 991 993 1011 1033 1051 1059 1075 1114 1146 1158 1167 1175 1197 1215 1219 1221 1276 1281 1286 1315 1317 1346 1346 1350 1372 1397 1407 1422 1434 1437 1438 1443 1467 1802 2908 2909 2922 2942 2952 2960 2965 2985 2994 3001 3005 3012 3020 3026 3030 3128 3131 3155", "to_the_nearest_spectators_Å": ["H8–O(l) 2.55", "H24–O(l) 2.55", "H10–O(l) 2.58"], "structure_Å": "Ir1 0.00 0.00 4.47; C2 1.32 -1.97 2.21; H3 2.38 -2.10 1.21; H4 0.46 -2.65 2.27; H5 2.12 -2.39 2.84; C6 1.01 -0.58 2.56; C7 1.87 0.36 3.21; H8 2.88 0.16 3.56; C9 1.17 1.61 3.34; H10 1.56 2.51 3.81; C11 -0.11 1.45 2.77; H12 -0.89 2.22 2.73; C13 -0.19 0.16 2.08; H14 -1.16 -0.37 2.10; C15 0.81 -1.42 5.86; H16 1.69 -1.90 5.41; C17 -0.47 -1.86 5.42; H18 -0.47 -2.64 4.65; C19 -1.72 -1.82 6.29; H20 -1.44 -1.94 7.35; H21 -2.35 -2.69 6.04; C22 -2.53 -0.53 6.08; H23 -3.09 -0.26 7.00; H24 -3.29 -0.70 5.30; C25 -1.67 0.63 5.63; H26 -2.21 1.43 5.10; C27 -0.46 1.02 6.29; H28 -0.15 2.07 6.19; C29 0.06 0.33 7.55; H30 0.53 1.07 8.21; H31 -0.79 -0.09 8.11; C32 1.08 -0.77 7.20; H33 1.11 -1.54 8.00; H34 2.09 -0.33 7.16; Ir(s) 1.36 -2.00 -0.12; Ir(s) -0.02 0.37 -0.15; O(l) 5.34 -0.16 2.95; O(l) -3.92 -1.45 2.95; O(l) 3.93 3.07 2.97"}}, "notes": ["In RPBE the reactant lies above the free molecule at this structure, so barriers and rates from that state mean little there."], "doubts": ["The barrier to getting through the layer from the gas has no estimate here, and may be what limits this step."], "run_times": ["a search for a fragment's layers with the learned potential PET-MAD (212 atoms): 5,103 s on 16 vCPUs (AMD EPYC).", "anneals by molecular dynamics, and relaxations with a learned potential, and not DFT (168 atoms): 141 s on one shared H100.", "relaxations with a learned potential, and not DFT (168 atoms): 1 s on one shared H100.", "rev-vdW-DF2 relaxation of a slab in our DFT code, 4 runs (168 atoms): 200 to 463 s each on 16 vCPUs (AMD EPYC, Intel Xeon).", "a run of our DFT code that needed more memory, 2 runs (168 atoms): 357 to 475 s each on 16 vCPUs (Intel Xeon).", "rev-vdW-DF2 single point on a slab in our DFT code, with a search for lower electronic states, 3 runs (168 to 202 atoms): 722 to 909 s each on 32 vCPUs (AMD EPYC, Intel Xeon).", "a search for a fragment's poses with the learned potential PET-MAD (184 atoms): 1,918 s on 16 vCPUs (AMD EPYC).", "a search for a step's saddles with the learned potential PET-MAD, 2 runs (184 to 202 atoms): 2,524 to 3,436 s each on 16 vCPUs (AMD EPYC).", "a search for a fragment's poses among spectators with the learned potential PET-MAD (202 atoms): 1,221 s on 16 vCPUs (Intel Xeon).", "rev-vdW-DF2 search for a saddle and its ends in our DFT code, with the learned potential PET-MAD choosing the steps (202 atoms): 5,664 s on 16 vCPUs (AMD EPYC).", "r²SCAN+rVV10 single point on a slab in our DFT code, with a search for lower electronic states (168 atoms): 895 s on 16 vCPUs (AMD EPYC).", "optB88-vdW single point on a slab in our DFT code, with a search for lower electronic states (168 atoms): 353 s on 16 vCPUs (Intel Xeon).", "RPBE single point on a slab in our DFT code, with a search for lower electronic states (168 atoms): 244 s on 16 vCPUs (AMD EPYC).", "rev-vdW-DF2 single point on a slab in our DFT code, with a search for lower electronic states (168 atoms): 229 s on 16 vCPUs (Intel Xeon).", "r²SCAN+rVV10 single point on a slab in our DFT code, with a search for lower electronic states (202 atoms): 460 s on 32 vCPUs (AMD EPYC).", "optB88-vdW single point on a slab in our DFT code, with a search for lower electronic states (202 atoms): 153 s on 32 vCPUs (AMD EPYC).", "RPBE single point on a slab in our DFT code, with a search for lower electronic states (202 atoms): 241 s on 32 vCPUs (Intel Xeon).", "rev-vdW-DF2 force constants of an adsorbate by finite differences in our DFT code, 6 runs (202 atoms): 1,896 to 4,332 s each on 16 vCPUs (AMD EPYC, Intel Xeon)."]}